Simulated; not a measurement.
{"formula": "B2CS", "space_group": "I-42d", "property": "Raman spectrum", "method": {"name": "harmonic modes at Γ, from force constants, Born charges and Raman tensors by perturbation theory in r²SCAN, with Placzek's formula for a powder's areas at 532 nm and 300 K, off resonance", "program": "The DFT code, with our own scripts for the modes, their symmetries and their areas", "known_error": "In our tests on 40 insulators, half of 110 measured Raman lines were met within 1.4%, and nine in ten within 7%; the line of largest area was the one that is measured strongest in 8 of 10 crystals (whose spectra we took from memory), and no efficiency was set against a measured one."}, "notes": ["Strongest means of largest area. Widths aren't calculated, and a narrow line may stand taller.", "Only a few kinds of bond are examined in naming a mode's motion, so it may also stretch others.", "The remaining notes are on the crystal's structure and ground state.", "The gap in r²SCAN is typically 20 to 30% too narrow, by our tests."], "caution": "Some of these results are doubtful; see the notes after them.", "values": {"lines_allowed_by_symmetry": 13, "strongest_line_cm-1": 740, "strongest_line_percent_of_area": 19, "strongest_line_efficiency_1e-9_per_cm_per_sr": 210, "total_efficiency_1e-9_per_cm_per_sr": 1100, "lines": [{"frequency_cm-1": 404, "symmetry": "E", "area_percent_of_strongest": 21, "kinetic_energy_and_motion": "S 87%"}, {"frequency_cm-1": 470, "symmetry": "B1", "area_percent_of_strongest": 4, "kinetic_energy_and_motion": "S 93%"}, {"frequency_cm-1": 518, "symmetry": "B2", "area_percent_of_strongest": 11, "kinetic_energy_and_motion": "S 47%, C 30%, B 23%"}, {"frequency_cm-1": 549, "symmetry": "E", "area_percent_of_strongest": 5, "kinetic_energy_and_motion": "B 48%, S 34%, C 19%"}, {"frequency_cm-1": 609, "symmetry": "E", "area_percent_of_strongest": 62, "kinetic_energy_and_motion": "B 71%, S 25%"}, {"frequency_cm-1": 651, "symmetry": "E", "area_percent_of_strongest": 17, "kinetic_energy_and_motion": "B 69%, C 26%"}, {"frequency_cm-1": 690, "symmetry": "A1", "area_percent_of_strongest": 33, "kinetic_energy_and_motion": "B 100%"}, {"frequency_cm-1": 719, "symmetry": "B1", "area_percent_of_strongest": 52, "kinetic_energy_and_motion": "B 93%"}, {"frequency_cm-1": 740, "symmetry": "B2", "area_percent_of_strongest": 100, "kinetic_energy_and_motion": "B 95%"}, {"frequency_cm-1": 810, "symmetry": "E", "area_percent_of_strongest": 99, "kinetic_energy_and_motion": "C 72%, B 28%; stretches B–C"}, {"frequency_cm-1": 864, "symmetry": "B1", "area_percent_of_strongest": 9, "kinetic_energy_and_motion": "C 94%; stretches B–C"}, {"frequency_cm-1": 967, "symmetry": "E", "area_percent_of_strongest": 80, "kinetic_energy_and_motion": "C 59%, B 41%; stretches B–C"}, {"frequency_cm-1": 1012, "symmetry": "B2", "area_percent_of_strongest": 37, "kinetic_energy_and_motion": "C 50%, B 50%; stretches B–C"}], "optical_modes_by_where_symmetry_allows_them": {"Raman": "A1 + 3B1", "Raman and infrared": "3B2 + 6E", "neither Raman nor infrared": "2A2"}, "mean_electronic_permittivity": 7.43}, "structure": {"cell": {"a": 4.149, "c": 8.201}, "sites": [["B", "8d", 0.1853, 0.25, 0.125], ["C", "4a", 0, 0, 0], ["S", "4b", 0, 0, 0.5]], "relaxed_in": "r²SCAN", "starting_structure": "a calculated one from the Alexandria database"}, "ground_state": {"method": "r²SCAN", "program": "dft", "energy_above_hull_meV_per_atom": 75, "magnetic_order": "none"}, "notes_on_the_results": {"notes": ["The line at 810 cm⁻¹ is 99% as strong as the strongest, so a small error could make them change places.", "In the vibration at 740 cm⁻¹, with the largest move of an atom taken as 0.1 Å, the first-order changes of length include −0.03 to +0.03 Å for B–C (1.65 Å long) and −0.08 to +0.08 Å for B–S (1.96 Å long).", "With a least direct gap of only 1.63 eV in r²SCAN, the Raman strengths are rough, and in our test a gap of 1.2 eV gave ZnO the wrong strongest line. They grow fast as a gap narrows, so any error in the gap shows in them, and a laser of 2.33 eV that is near the real gap, or above it, gives other strengths, by resonance.", "Polar modes are given at their transverse frequencies, with only the Raman area that is scattered within about 15 cm⁻¹ of those. Their longitudinal and oblique waves scatter at other frequencies, up to 1064 cm⁻¹, and are left out of the lines, the total and the shares.", "A separate calculation of its harmonic spectrum, by frozen waves, found no imaginary mode at its own wavevectors."]}, "run_times": {"this_property": ["r²SCAN DFPT Γ-point phonons, permittivity and Born charges with their ground state (8 atoms, 200 k-points, 11×11×11 k-mesh for the density and further k-points of its own for the field's response): 18 s on 16 vCPUs (AMD EPYC).", "r²SCAN DFPT Raman tensors and χ⁽²⁾ with their ground state (8 atoms, 6×6×6 k-mesh, 11×11×11 k-mesh for the density and further k-points of its own for the field's response): 68 s on 16 vCPUs (AMD EPYC).", "Together these used 23 vCPU-minutes."]}}